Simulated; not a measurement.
{"formula": "KNb3O6(TeO3)2", "space_group": "Pbcm", "property": "Bader charges", "method": {"name": "r²SCAN, with Bader's analysis of the density", "program": "our DFT code", "known_error": "In our tests on over 100 crystals, our DFT code's and VASP's mean charges of an element differed by 0.01 e in the median, and by about 0.3 e at most, in perchlorates, where our DFT code's match a calculation with all the electrons."}, "notes": ["Sites are numbered by element in the order of the structure's list, and are given only where an element's atoms differ by 0.05 e or more.", "A Bader charge is not an oxidation state: in a salt it's usually smaller, and in an alloy it also counts how the atoms share the space.", "Our own script averages the atoms' charges, and gives any maximum of the density on a bond between two like atoms of a non-metal or metalloid to those atoms.", "The values leave out spin–orbit coupling.", "The remaining notes are on the crystal's structure and ground state.", "The gap in r²SCAN is typically 20 to 30% too narrow, by our tests."], "structure": {"cell": {"a": 4.019, "b": 14.945, "c": 17.484}, "sites": [["K", "4d", 0.233, 0.0719, 0.25], ["Nb", "4d", 0.2351, 0.7937, 0.25], ["Nb", "8e", 0.2328, 0.6501, 0.0697], ["Te", "8e", 0.3846, 0.0865, 0.5974], ["O", "4c", 0.7063, 0.25, 0], ["O", "4d", 0.2145, 0.3006, 0.25], ["O", "8e", 0.2142, 0.1458, 0.0679], ["O", "8e", 0.2839, 0.5664, 0.5232], ["O", "8e", 0.2902, 0.7075, 0.1682], ["O", "8e", 0.2898, 0.6035, 0.6736], ["O", "8e", 0.2999, 0.531, 0.1298]], "relaxed_in": "r²SCAN", "starting_structure": "a calculated one from the Materials Project"}, "values": {"mean_charges_e": {"K": 0.9, "Nb": 2.89, "Te": 2.43, "O": -1.2}, "charges_of_unlike_sites_e": {"O1": -1.19, "O2": -1.16, "O3": -1.13, "O4": -1.22, "O5": -1.2, "O6": -1.24, "O7": -1.24}, "mean_basin_volumes_Å3": {"K": 20.2, "Nb": 9.2, "Te": 18.2, "O": 14.8}}, "ground_state": {"method": "r²SCAN", "program": "our DFT code", "energy_above_hull_meV_per_atom": 0, "magnetic_order": "none"}, "run_times": {"this_property": ["Our DFT code, r²SCAN single point with Bader charges (72 atoms, 40 k-points): 50 s on 16 vCPUs (AMD EPYC)."]}}